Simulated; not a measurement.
{"formula": "C7H9LiO9S", "space_group": "P-1", "property": "orbital make-up of the electronic states", "method": {"name": "r²SCAN+rVV10, with Löwdin's projections of the states", "program": "our DFT code", "known_error": "In our tests on 61 crystals, our DFT code and VASP agreed within 0.05 eV on a centre and 1 point on a share nine times in ten, but another choice of orbitals often changes a share by 10 to 60% of itself, and typically moves a centre by 0.1 eV, or by 0.3 for an early metal's d and 0.7 for a metal's p."}, "notes": ["Our DFT code projects the states on free atoms' orbitals, made orthogonal by Löwdin's method, and our own script averages over energy, so counts and shares are approximate.", "A shell's centre is the mean energy of the middle 80% of its filled states, over all its element's atoms, and its marks are the means around their 10% and 90% points. Its count includes its share of the bonds, so a formally empty shell has one too.", "Energies are from the valence-band top, and states are counted down to −12 eV. A shell may have gaps between its marks, so its centre is a mean and needn't be a level. Weight in a distant band can pull a mark far out, and the centre too.", "The shares of the highest filled and the lowest empty state are means over any states that are degenerate with them. Those within 0.3 eV can differ, since a flatter band nearby can outweigh that state.", "The rest of the states lies in shells that aren't named, such as most elements' outer s, or in no orbital, as between the atoms. Most metals' empty p shells aren't projected on, so their neighbours' counts and shares take in part of that weight.", "The remaining notes are on the crystal's structure and ground state.", "In a crystal of molecules, the gap in r²SCAN+rVV10 was typically 35 to 45% narrower than by G₀W₀ in our tests."], "caution": "Some of these results are doubtful; see the notes after them.", "values": {"filled_shells": {"H 1s": {"electrons_per_atom": 0.4, "centre_eV": -7.77, "lower_mark_eV": -10.0, "upper_mark_eV": -4.6}, "C 2p": {"electrons_per_atom": 2.4, "centre_eV": -5.51, "lower_mark_eV": -9.3, "upper_mark_eV": -1.3}, "O 2p": {"electrons_per_atom": 4.8, "centre_eV": -4.98, "lower_mark_eV": -8.9, "upper_mark_eV": -2.4}, "S 3p": {"electrons_per_atom": 1.3, "centre_eV": -7.72, "lower_mark_eV": -9.3, "upper_mark_eV": -5.5}}, "shares_within_0.3_eV_of_the_valence_band_top_percent": {"C 2p": 69, "O 2p": 29, "the rest": 2}, "shares_within_0.3_eV_of_the_conduction_band_bottom_percent": {"C 2p": 71, "O 2p": 23, "the rest": 5}, "shares_of_the_highest_filled_state_percent": {"C 2p": 71, "O 2p": 27, "the rest": 1}, "shares_of_the_lowest_empty_state_percent": {"C 2p": 71, "O 2p": 24, "the rest": 5}}, "structure": {"cell": {"a": 6.388, "b": 8.286, "c": 10.566, "alpha": 99.52, "beta": 105.42, "gamma": 103.41}, "sites": [["Li", "2i", 0.1557, 0.4284, 0.2008], ["H", "2i", 0.0712, 0.6044, 0.4306], ["H", "2i", 0.1072, 0.1109, 0.1401], ["H", "2i", 0.126, 0.799, 0.0066], ["H", "2i", 0.117, 0.2488, 0.9742], ["H", "2i", 0.1173, 0.8287, 0.3273], ["H", "2i", 0.1772, 0.4482, 0.7931], ["H", "2i", 0.1806, 0.6062, 0.7279], ["H", "2i", 0.4002, 0.3296, 0.5932], ["H", "2i", 0.4134, 0.9382, 0.8578], ["C", "2i", 0.1889, 0.9095, 0.429], ["C", "2i", 0.224, 0.1636, 0.3318], ["C", "2i", 0.2135, 0.8354, 0.5379], ["C", "2i", 0.2555, 0.087, 0.449], ["C", "2i", 0.3081, 0.9396, 0.6706], ["C", "2i", 0.3482, 0.1919, 0.5791], ["C", "2i", 0.3743, 0.1177, 0.6891], ["O", "2i", 0.0371, 0.2336, 0.0407], ["O", "2i", 0.0809, 0.5055, 0.7397], ["O", "2i", 0.14, 0.0491, 0.2135], ["O", "2i", 0.1533, 0.6658, 0.5258], ["O", "2i", 0.2678, 0.3183, 0.3411], ["O", "2i", 0.2988, 0.3142, 0.8805], ["O", "2i", 0.3265, 0.8566, 0.7705], ["O", "2i", 0.332, 0.6053, 0.1514], ["O", "2i", 0.4336, 0.8472, 0.0548], ["S", "2i", 0.4853, 0.2555, 0.8522]], "relaxed_in": "r²SCAN+rVV10", "starting_structure": "a measured one from the Crystallography Open Database"}, "ground_state": {"method": "r²SCAN+rVV10", "program": "our DFT code", "energy_above_hull_meV_per_atom": 120, "magnetic_order": "none"}, "notes_on_the_results": {"notes": ["What a shell has below the lowest energy that is counted, as in the 2s bands of N, O and F, is left out, so its count can be short. That limit may run through a band here, so the marks and centres of H 1s may depend on it.", "The remaining notes are on the crystal's structure and ground state.", "Its volume ends 5% smaller than in the measured structure from which it began. The calculation leaves out thermal and zero-point expansion."]}, "run_times": {"this_property": ["Our DFT code, r²SCAN+rVV10 single point with density of states (54 atoms, 60 k-points, 420-point k-mesh for the density of states): 4.2 min on 16 vCPUs (Intel Xeon)."]}}